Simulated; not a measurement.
{"formula": "Na4SnSe4", "space_group": "P-42_1c", "property": "phonon spectrum", "method": {"name": "harmonic phonons by finite displacements in r²SCAN+rVV10", "program": "The DFT code for the forces and phonopy 4.13 for the interpolation, with our own scripts for the force constants and sums", "known_error": "In our tests of r²SCAN on insulators without moments, the highest optical frequency at Γ, without any longitudinal shift, was typically 1.3% from the measured one (91 crystals) and the entropy at 298 K 1.2% (62), with nine in ten within about 6 and 4%, but one soft polar mode was 30% too low."}, "notes": ["The force constants are from frozen waves at 6 distinct wavevectors, on a superlattice that is at least 14 Å across.", "The LO–TO splitting is from Born charges and ε∞ found by perturbation theory with r²SCAN.", "The optical frequencies at Γ are without the shift of the longitudinal modes.", "The sums over the modes are given whether or not the crystal survives to each temperature, and leave out anharmonicity and thermal expansion.", "An instability between the calculated wavevectors could be missed, as could a weak one to a uniform strain.", "The Debye temperature is that of a Debye spectrum with the same mean frequency, and can lie far from the usual one, which rests on the sound waves.", "The dispersion's lines are in the reciprocal axes of the conventional cell, and run from Γ up to the wave that doubles the primitive cell. A point with * is interpolated, which is least sure for the lowest branches, and can make a real mode imaginary. At ζ = 0 the longitudinal modes have their shift for that direction.", "The values leave out spin–orbit coupling.", "The remaining notes are on the crystal's structure and ground state.", "The gap in r²SCAN+rVV10 is typically 20 to 30% too narrow, by our tests."], "caution": "Some of these results are doubtful; see the notes after them.", "structure": {"cell": {"a": 8.089, "c": 7.264}, "sites": [["Na", "8e", 0.0917, 0.3042, 0.4713], ["Sn", "2a", 0, 0, 0], ["Se", "8e", 0.0983, 0.7565, 0.8083]], "relaxed_in": "r²SCAN+rVV10", "starting_structure": "a calculated one from the Materials Project"}, "values": {"has_imaginary_modes": null, "highest_frequency_cm-1": 253, "optical_frequencies_at_gamma_cm-1": [42, 42, 66, 67, 69, 69, 82, 82, 82, 85, 95, 96, 96, 96, 104, 104, 104, 112, 116, 116, 127, 127, 130, 130, 131, 135, 145, 145, 148, 148, 150, 156, 166, 166, 172, 178, 181, 181, 192, 194, 194, 196, 196, 196, 200, 232, 232, 233, 241, 245, 245], "highest_longitudinal_frequency_at_gamma_cm-1": 253, "frequencies_at_zone_boundary_cm-1": {"Z": [12, 12, 46, 46, 62, 62, 62, 62, 64, 64, 73, 73, 86, 86, 97, 97, 101, 101, 110, 110, 111, 111, 128, 128, 135, 135, 137, 137, 138, 138, 143, 143, 151, 151, 163, 163, 175, 175, 182, 182, 185, 185, 186, 186, 189, 189, 214, 214, 234, 234, 239, 239, 247, 247], "X": [29, 29, 39, 39, 53, 53, 67, 67, 79, 79, 80, 80, 93, 93, 97, 97, 100, 100, 101, 101, 109, 109, 122, 122, 132, 132, 134, 134, 143, 143, 150, 150, 154, 154, 158, 158, 169, 169, 179, 179, 190, 190, 195, 195, 196, 196, 202, 202, 231, 231, 240, 240, 250, 250], "R": [35, 35, 49, 49, 59, 59, 66, 66, 68, 68, 73, 73, 82, 82, 89, 89, 105, 105, 112, 112, 115, 115, 124, 124, 133, 133, 137, 137, 145, 145, 148, 148, 151, 151, 165, 165, 167, 167, 180, 180, 183, 183, 188, 188, 190, 190, 212, 212, 232, 232, 238, 238, 246, 246], "M": [41, 41, 48, 48, 51, 51, 60, 60, 74, 74, 85, 85, 94, 94, 100, 100, 103, 103, 106, 106, 109, 109, 120, 120, 129, 129, 134, 134, 137, 137, 145, 145, 156, 156, 163, 163, 169, 169, 180, 180, 192, 192, 195, 195, 197, 197, 200, 200, 230, 230, 236, 236, 252, 252], "A": [52, 52, 52, 52, 61, 61, 64, 64, 69, 69, 69, 69, 80, 80, 86, 86, 114, 114, 114, 114, 114, 114, 124, 124, 136, 136, 136, 136, 137, 137, 154, 154, 155, 155, 162, 162, 162, 162, 179, 179, 184, 184, 190, 190, 190, 190, 211, 211, 228, 228, 243, 243, 243, 243]}, "dispersion_cm-1": {"(ζ, 0, 0)": {"ζ = 0": [0, 0, 0, 42, 42, 66, 67, 69, 72, 82, 82, 82, 85, 95, 96, 96, 96, 104, 104, 104, 112, 116, 116, 127, 127, 130, 131, 134, 135, 145, 148, 148, 150, 156, 160, 166, 166, 172, 178, 181, 190, 192, 194, 195, 196, 196, 200, 204, 232, 233, 241, 244, 245, 253], "ζ = 1/4*": [15, 19, 33, 38, 49, 57, 66, 69, 74, 79, 81, 85, 88, 93, 97, 98, 99, 102, 102, 107, 107, 114, 118, 122, 130, 130, 134, 134, 138, 142, 148, 150, 153, 156, 158, 163, 168, 171, 179, 180, 189, 193, 194, 194, 196, 197, 200, 204, 230, 237, 237, 243, 247, 252], "ζ = 1/2": [29, 29, 39, 39, 53, 53, 67, 67, 79, 79, 80, 80, 93, 93, 97, 97, 100, 100, 101, 101, 109, 109, 122, 122, 132, 132, 134, 134, 143, 143, 150, 150, 154, 154, 158, 158, 169, 169, 179, 179, 190, 190, 195, 195, 196, 196, 202, 202, 231, 231, 240, 240, 250, 250]}, "(ζ, ζ, 0)": {"ζ = 0": [0, 0, 0, 42, 42, 66, 67, 69, 72, 82, 82, 82, 85, 95, 96, 96, 96, 104, 104, 104, 112, 116, 116, 127, 127, 130, 131, 134, 135, 145, 148, 148, 150, 156, 160, 166, 166, 172, 178, 181, 190, 192, 194, 195, 196, 196, 200, 204, 232, 233, 241, 244, 245, 253], "ζ = 1/4*": [22, 28, 40, 42, 49, 55, 62, 70, 73, 79, 81, 83, 93, 95, 96, 96, 102, 102, 104, 105, 108, 110, 120, 123, 123, 130, 133, 137, 140, 140, 146, 151, 154, 155, 162, 162, 167, 171, 179, 180, 192, 192, 193, 195, 196, 197, 200, 203, 231, 233, 235, 242, 249, 253], "ζ = 1/2": [41, 41, 48, 48, 51, 51, 60, 60, 74, 74, 85, 85, 94, 94, 100, 100, 103, 103, 106, 106, 109, 109, 120, 120, 129, 129, 134, 134, 137, 137, 145, 145, 156, 156, 163, 163, 169, 169, 180, 180, 192, 192, 195, 195, 197, 197, 200, 200, 230, 230, 236, 236, 252, 252]}, "(0, 0, ζ)": {"ζ = 0": [0, 0, 0, 42, 42, 66, 67, 69, 69, 82, 82, 82, 85, 95, 96, 96, 96, 104, 104, 104, 112, 116, 116, 127, 127, 130, 130, 131, 137, 145, 145, 148, 148, 150, 162, 166, 166, 172, 178, 181, 181, 192, 194, 196, 196, 196, 200, 215, 232, 232, 241, 245, 245, 252], "ζ = 1/4*": [10, 10, 42, 43, 43, 63, 65, 65, 68, 72, 72, 79, 86, 87, 99, 99, 101, 103, 108, 110, 110, 114, 123, 129, 129, 130, 135, 135, 135, 143, 143, 146, 150, 150, 162, 165, 172, 175, 179, 180, 180, 185, 192, 193, 193, 194, 208, 215, 233, 233, 242, 242, 243, 251], "ζ = 1/2": [12, 12, 46, 46, 62, 62, 62, 62, 64, 64, 73, 73, 86, 86, 97, 97, 101, 101, 110, 110, 111, 111, 128, 128, 135, 135, 137, 137, 138, 138, 143, 143, 151, 151, 163, 163, 175, 175, 182, 182, 185, 185, 186, 186, 189, 189, 214, 214, 234, 234, 239, 239, 247, 247]}}, "density_of_states": {"bin_width_cm-1": 20, "percent_of_modes": [1, 3, 6, 11, 9, 11, 12, 11, 10, 12, 4, 6, 5]}, "mean_frequency_cm-1": 137, "mean_frequency_by_element_cm-1": {"Na": 148, "Sn": 147, "Se": 122}, "debye_temperature_of_the_mean_frequency_K": 262, "widest_gap_cm-1": 13, "branch_groups": [{"branches": 48, "range_cm-1": [0, 215], "kinetic_energy_percent": {"Na": 49, "Se": 44}}, {"branches": 6, "range_cm-1": [228, 253], "kinetic_energy_percent": {"Se": 49, "Sn": 45}}], "zero_point_energy_meV_per_atom": 25.4, "vibrational_free_energy_meV_per_atom": {"50 K": 24, "100 K": 19, "200 K": -5, "298 K": -40, "600 K": -191, "1000 K": -451}, "vibrational_entropy_J_per_K_mol_atoms": {"50 K": 5.5, "100 K": 15.2, "200 K": 29.5, "298 K": 38.9, "600 K": 55.9, "1000 K": 68.6}, "isochoric_heat_capacity_J_per_K_mol_atoms": {"50 K": 9.6, "100 K": 17.9, "200 K": 22.8, "298 K": 23.9, "600 K": 24.7, "1000 K": 24.8}, "isochoric_specific_heat_at_298_K_J_per_g_K": 0.409, "mean_on_site_force_constant_N_per_m": {"Na": 32, "Sn": 205, "Se": 88}, "rms_displacement_along_one_axis_at_298_K_Å": null, "rms_displacement_along_one_axis_at_0_K_Å": null, "rms_displacement_by_axis_at_298_K_Å": null}, "ground_state": {"method": "r²SCAN+rVV10", "program": "dft", "energy_above_hull_meV_per_atom": 0, "magnetic_order": "none"}, "notes_on_the_results": {"notes": ["The zone's boundary is listed only where a wave doubles the cell. The softest mode there has 58% of its kinetic energy on Se, 24% on Sn and 18% on Na, and moves the atoms mostly perpendicular to c.", "A mode at Γ or on the zone's boundary is too soft, beside the calculation's noise, to be sure of its frequency or that it's real, so the displacements are unsettled and may be far off, and the sums at 50 to 200 K are less sure than the rest."]}, "run_times": {"this_property": ["r²SCAN+rVV10 single point (18 atoms, 64 k-points): 43 s on 4 vCPUs (AMD EPYC).", "r²SCAN+rVV10 single point, 63 runs: from 15 s (18 atoms, 64 k-points) to 51 s (36 atoms, 32 k-points) on 16 vCPUs (AMD EPYC), summing to 34 min.", "r²SCAN DFPT permittivity and Born charges with their ground state (18 atoms, 36 k-points, further k-points of its own for the field's response): 35 s on 16 vCPUs (AMD EPYC).", "phonopy, phonon spectrum and thermal properties from given force constants (18 atoms): 2 s on 4 vCPUs (AMD EPYC).", "phonopy, phonon density of states from given force constants (18 atoms): 2 s on 4 vCPUs (AMD EPYC).", "phonopy, phonon dispersion from given force constants (18 atoms): 2 s on 4 vCPUs (AMD EPYC).", "Together these used 9.3 vCPU-hours."]}}